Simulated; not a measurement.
{"formula": "CaRuBO5", "space_group": "C2/c", "property": "orbital make-up of the electronic states", "method": {"name": "r²SCAN, with Löwdin's projections of the states", "program": "our DFT code", "known_error": "In our tests on 61 crystals, our DFT code and VASP agreed within 0.05 eV on a centre and 1 point on a share nine times in ten, but another choice of orbitals often changes a share by 10 to 60% of itself, and typically moves a centre by 0.1 eV, or by 0.3 for an early metal's d and 0.7 for a metal's p."}, "notes": ["Our DFT code projects the states on free atoms' orbitals, made orthogonal by Löwdin's method, and our own script averages over energy, so counts and shares are approximate.", "A shell's centre is the mean energy of the middle 80% of its filled states, over all its element's atoms, and its marks are the means around their 10% and 90% points. Its count includes its share of the bonds, so a formally empty shell has one too.", "What a shell has below the lowest energy that is counted, as in the 2s bands of N, O and F, is left out, so its count can be short.", "Energies are from the valence-band top, and states are counted down to −12 eV. A shell may have gaps between its marks, so its centre is a mean and needn't be a level. Weight in a distant band can pull a mark far out, and the centre too.", "The shares of the highest filled and the lowest empty state are means over any states that are degenerate with them. Those within 0.3 eV can differ, since a flatter band nearby can outweigh that state.", "The rest of the states lies in shells that aren't named, such as most elements' outer s, or in no orbital, as between the atoms. Most metals' empty p shells aren't projected on, so their neighbours' counts and shares take in part of that weight.", "The empty d shell of Ca is projected on for the shares, and not for the counts.", "The d shell of Ca is wide enough to take in part of the neighbours' states, so its weight in the filled states can be too high.", "The remaining notes are on the crystal's structure and ground state.", "r²SCAN can choose the wrong magnetic order, or give one to a crystal that really has none."], "caution": "The crystal's structure or ground state is in some doubt; see the notes after the results.", "structure": {"cell": {"a": 6.307, "b": 8.358, "c": 6.933, "beta": 114.68}, "sites": [["Ca", "4e", 0, 0.3449, 0.25], ["Ru", "4a", 0, 0, 0], ["B", "4e", 0, 0.6895, 0.25], ["O", "4e", 0, 0.0773, 0.25], ["O", "8f", 0.1032, 0.2138, 0.6318], ["O", "8f", 0.1762, 0.4212, 0.9083]], "relaxed_in": "r²SCAN", "starting_structure": "a calculated one from the Alexandria database"}, "values": {"filled_shells": {"Ru 4d": {"electrons_per_atom": 5.6, "centre_eV": -4.23, "lower_mark_eV": -7.4, "upper_mark_eV": -0.4}, "B 2p": {"electrons_per_atom": 1.0, "centre_eV": -5.54, "lower_mark_eV": -6.9, "upper_mark_eV": -3.0}, "O 2p": {"electrons_per_atom": 4.9, "centre_eV": -3.39, "lower_mark_eV": -6.8, "upper_mark_eV": -1.0}}, "shares_within_0.3_eV_of_the_valence_band_top_percent": {"O 2p": 61, "Ru 4d": 35, "Ca 3d": 1, "the rest": 3}, "shares_within_0.3_eV_of_the_conduction_band_bottom_percent": {"Ru 4d": 64, "O 2p": 30, "B 2p": 1, "Ca 3d": 1, "the rest": 4}, "shares_of_the_highest_filled_state_percent": {"O 2p": 64, "Ru 4d": 32, "Ca 3d": 1, "the rest": 2}, "shares_of_the_lowest_empty_state_percent": {"Ru 4d": 68, "O 2p": 24, "B 2p": 1, "Ca 3d": 1, "the rest": 6}}, "ground_state": {"method": "r²SCAN", "program": "our DFT code", "energy_above_hull_meV_per_atom": 70, "magnetic_order": "antiferromagnetic"}, "notes_on_the_results": {"notes": ["The remaining notes are on the crystal's structure and ground state.", "Without a U, the gap in r²SCAN of a compound with moments on an open d shell can be several times too narrow.", "The ground state leaves out spin–orbit coupling, which is strong on Ru, and can change or remove the moments, and with them the order and any gap."]}, "run_times": {"this_property": ["Our DFT code, r²SCAN single point with density of states, 2 runs (32 atoms, 100 k-points, 630-point k-mesh for the density of states, spin-polarised): 90 to 95 s each on 16 vCPUs (AMD EPYC).", "Of these, the runs added for the analysis of the shells (methods run: r²SCAN) used 24 vCPU-minutes.", "Of these, the runs added for the analysis of the band edges (methods run: r²SCAN) used 25 vCPU-minutes.", "A calculation may also rest on runs that weren't added for it."]}}